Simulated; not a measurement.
{"formula": "Zr6ZnO", "space_group": "P-1", "property": "Bader charges", "method": {"name": "r²SCAN, with Bader's analysis of the density", "program": "our DFT code", "known_error": "In our tests on over 100 crystals, our DFT code's and VASP's mean charges of an element differed by 0.01 e in the median, and by about 0.3 e at most, in perchlorates, where our DFT code's match a calculation with all the electrons."}, "notes": ["Sites are numbered by element in the order of the structure's list, and are given only where an element's atoms differ by 0.05 e or more.", "A Bader charge is not an oxidation state: in a salt it's usually smaller, and in an alloy it also counts how the atoms share the space.", "Our own script averages the atoms' charges, and gives any maximum of the density on a bond between two like atoms of a non-metal or metalloid to those atoms.", "Electrons between the atoms, as in an electride, count as an atom's unless the density has a maximum there."], "structure": {"cell": {"a": 5.079, "b": 5.748, "c": 5.923, "alpha": 81.08, "beta": 66.61, "gamma": 89.2}, "sites": [["Zr", "2i", 0.0962, 0.6279, 0.7537], ["Zr", "2i", 0.2637, 0.1718, 0.4845], ["Zr", "2i", 0.4304, 0.7156, 0.1502], ["Zn", "1a", 0, 0, 0], ["O", "1h", 0.5, 0.5, 0.5]], "relaxed_in": "r²SCAN", "starting_structure": "a calculated one from the Alexandria database"}, "values": {"mean_charges_e": {"Zr": 0.49, "Zn": -1.47, "O": -1.49}, "charges_of_unlike_sites_e": {"Zr1": 0.13, "Zr2": 0.49, "Zr3": 0.86}, "mean_basin_volumes_Å3": {"Zr": 20.5, "Zn": 23.2, "O": 10.6}}, "ground_state": {"method": "r²SCAN", "program": "our DFT code", "energy_above_hull_meV_per_atom": 80, "magnetic_order": "none"}, "run_times": {"this_property": ["Our DFT code, r²SCAN single point with Bader charges (8 atoms, 640 k-points): 25 s on 16 vCPUs (AMD EPYC)."]}}